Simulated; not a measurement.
{"property": "capture of carriers at a defect's level", "host": "bixbyite In₂O₃", "formula": "In2O3", "space_group": "Ia-3", "defect": "Ga on a site of In next to a vacancy of In", "symbol": "Ga_In–v_In", "level": "(-2/-3)", "lies_on": "site 1 of In's 2 kinds (6 O at a mean 2.18 Å in the crystal) and site 2 of In's 2 kinds (6 O at a mean 2.19 Å in the crystal)", "method": "Every value is calculated by DFT, and not measured, in our plane-wave PAW DFT code. Each is under its method's name: the screened hybrid HSE06; DD-r²SCAN, which is r²SCAN with a share of 1/ε∞ = 0.232 of unscreened exact exchange; the middle-range hybrid HISS; or plain r²SCAN, whose gap is too narrow. The cell has 160 sites, on r²SCAN's lattice, with one mean-value k-point and smooth cutoffs centred on 510 eV (HSE06 and HISS) and 540 eV (DD-r²SCAN and r²SCAN). Each charge's start came from a search of many sites, shapes and spins in r²SCAN and HSE06, on an earlier build. HSE06 relaxed those starts. To find two states that a downhill path joins, one charge's structure is then given the other charge and relaxed. Each method relaxed both states at those spins, and followed each along the line through the minima, with closed shells kept unpolarised. Lower electronic states were searched for at both minima's structures, and not at the other points. The points take a looser SCF tolerance than the default, which moved a test's energy by under 0.2 meV. Where the carrier leaves its orbital on the defect, the difference of the two curves is extended as a straight line. Levels have Kumagai and Oba's correction (Phys. Rev. B 89, 195205), and count from that method's own band edges. The ions beyond the cell are added, as a second vibration that a point charge displaces, to the relaxation energies, Huang–Rhys factors, light, barriers and cross-sections. Cross-sections follow Alkauskas, Yan and Van de Walle (Phys. Rev. B 90, 075202), on each method's anharmonic curves. All take HSE06's electron–phonon coupling with the bands within 26 meV of the edge, uncorrected for the cell's charge, and a point charge's Sommerfeld factor at HSE06's harmonic mean mass. That analysis is by our own code. There is no spin–orbit coupling, dispersion term, vibrational entropy or narrowing of the gap by vibrations.", "lab_check": {"result": "This kind missed most of the marks that were set before it was compared with measurements. Only its levels passed. The figures are HSE06's, mostly for Si, Ge and GaN, and no gate oxide or silicon nitride was checked.", "levels": "Passed in HSE06 and DD-r²SCAN, and missed in the other two. 55 of 57 were found, and missed by 0.13 eV on average (10% of the gap), and by up to 0.67. DD-r²SCAN's missed by 0.13, HISS's by 0.18 and r²SCAN's by 0.28. Differences within a host missed by 0.14 eV, which is 90% of their mean size, though those over 0.2 eV had the right sign in 93% of pairs. The only three in oxides (Ga₂O₃ and ZnO) were all about 0.4 eV too shallow (34 to 71% of their depth). HSE06's gaps of GaN and AlN are 8% too narrow, and the other hybrids' 5 to 16% too wide. Oxides' gaps may be further off.", "relaxation_energies": "Missed. 20 were too large by 0.17 eV on average (53% of the measured mean), as an offset and not a factor, and the other hybrids' were larger still. In GaN about 0.07 eV of that comes from how the measured ones are defined. Changes within a host were good to 28%, and those over 0.1 eV had the right sign in 96% of pairs. Ten phonon energies were 37% too low, largely as they leave out the ions beyond the cell.", "light": "Missed. All 16 energies were too low, by 0.45 eV on average (17%; DD-r²SCAN's missed by 12% and HISS's by 11%) and by up to 1.3 in ZnO, though changes over 0.2 eV within a host all had the right sign. Ten widths in GaN were within 11% on average, but their order was unreliable.", "cross_sections": "Missed badly. 30 of 44 got a value. The 16 that release under three times their relaxation energy were off by a median factor of 10, and by up to 10⁵. The other 14 were off by a median factor of about 6,000, and by up to 10¹⁰ or more, nearly all too low, as were all 7 at attractive centres.", "barriers": "Missed. The cross-sections' own had a value for only 11, which missed by 0.02 eV on average, or as much as their size. Of the 16 classical barriers on the curves, 8 were under 0.1 eV, and the rest were 0.12 to 2.3 eV. So a high barrier or a small cross-section here doesn't show that the real capture is slow."}, "known_error": "A random sample, of 69 levels of 25 defects, was repeated in HSE06 in a cell about twice as large, at one k-point. In gaps over 2 eV the levels moved by 0.3% of the gap on average, the relaxation energies by 1.5% of their mean and the barriers by 5% of theirs. In narrower gaps those were 1.3%, 7% and 27%, the last mostly in a few cases. Cross-sections typically moved under twofold, but at worst by over 10⁵ (in Ge). By the later, fuller set of those repeats, about one in nine distances between the minima, and one in seven Huang–Rhys factors, moved by 10% or more. Searching 26 crossings in all coordinates changed their barriers by about 20% of their mean, and lowered 5 by over 0.1 eV. In a small cell, VASP's HSE06 repeated 172 sums of the two relaxation energies to 0.3% of their mean in the wider gaps, and to 0.5% in the narrower. In one more it ended in another electronic state, and was 55% higher. A barrier that rests on an extended curve is rough. Searching 61 defects again, with three times the random moves, found a lower state at 7 of their 183 stable charges (4%).", "definitions": "Q is the mass-weighted distance along the straight line from the higher charge's minimum (x = 0) to the lower's (x = 1). A charge's relaxation energy is its energy at the other's structure above its own minimum. Its phonon energy is from the cell's curvature along Q about that minimum, and its Huang–Rhys factor counts the phonons in its relaxation. A barrier on the curves is the least classical energy at which the two states meet, with the carrier at its band's edge. Tunnelling or a crossing off the line can make a real activation energy far lower, and a repulsive centre's field adds to it. Marcus's is (released − λ)²/4λ, for the mean relaxation energy λ, where the two are within twofold. A capture is inverted if it releases more than the final charge's relaxation energy. Light's energies are vertical ones, between the level and that band's edge. They're given where they lie in the gap and both charges keep the carrier on the defect, and don't show that it glows. A width is at half height, for a Gaussian. It takes one vibration along the line for all those in the cell, and so is narrower than they would give wherever soft and stiff ones both take part. A cross-section is for direct capture by many phonons alone, into one final structure, and is the coefficient over √(3kT/m), with the density-of-states mass. It leaves out capture through excited or hydrogen-like states, other vibrations, Auger capture and light, so a real one can be far larger. The carrier is taken to be in its band, though many oxides trap holes by themselves. A host's atom between the sites, with an empty site beside it, has sometimes just swung aside by about 1 Å, with its bonds whole. A small v is a vacancy.", "notes_with_values_in_HSE06_unless_they_name_another_method": ["In this host HSE06 traps a hole with no defect, about 0.12 eV from its band's edge. So a defect binds one only by as much as its level is deeper than that.", "Some of these results are doubtful; see the notes after them."], "band_gap_eV": {"HSE06": 2.6, "DD-r²SCAN": 3.52, "HISS": 3.55, "r²SCAN": 1.67}, "level_above_valence_band_eV": {"HSE06": 1.71, "DD-r²SCAN": 2.29, "HISS": 2.25, "r²SCAN": 1.08}, "distance_between_the_minima_u½Å": {"HSE06": 2.94, "DD-r²SCAN": 3.02, "HISS": 3.12, "r²SCAN": 2.14}, "longest_move_of_an_atom_Å": {"HSE06": 0.17, "DD-r²SCAN": 0.17, "HISS": 0.18, "r²SCAN": 0.14}, "part_of_each_relaxation_energy_from_ions_beyond_the_cell_eV": 0.22, "states": [{"charge": -2, "net_spin_μB": 1, "structure_in_HSE06": "One Ga lies on a 6-fold site of In, with 6 O at 1.87 to 2.21 Å. A 6-fold site of In is empty, 3.84 Å from the Ga.", "relaxation_energy_eV": {"HSE06": 0.88, "DD-r²SCAN": 1.12, "HISS": 1.25, "r²SCAN": 0.33}, "phonon_energy_meV": {"HSE06": 28, "DD-r²SCAN": 28, "HISS": 29, "r²SCAN": 18}, "Huang_Rhys_factor": {"HSE06": 27.0, "DD-r²SCAN": 35.0, "HISS": 39.0, "r²SCAN": 9.1}}, {"charge": -3, "net_spin_μB": 0, "structure_in_HSE06": "One Ga lies on a 6-fold site of In, with 6 O at 1.87 to 2.21 Å. A 6-fold site of In is empty, 3.86 Å from the Ga.", "relaxation_energy_eV": {"HSE06": 1.17, "DD-r²SCAN": 1.25, "HISS": 1.34, "r²SCAN": 0.73}, "phonon_energy_meV": {"HSE06": 32, "DD-r²SCAN": 33, "HISS": 33, "r²SCAN": 32}, "Huang_Rhys_factor": {"HSE06": 33.0, "DD-r²SCAN": 35.0, "HISS": 37.0, "r²SCAN": 19.0}}], "electron_capture": {"reaction": "Ga_In–v_In(-2) + e⁻ → Ga_In–v_In(-3)", "centre": "repulsive", "energy_released_eV": {"HSE06": 0.89, "DD-r²SCAN": 1.23, "HISS": 1.3, "r²SCAN": 0.59}, "barrier_on_the_curves_eV": {"HSE06": 0.02, "DD-r²SCAN": 0.0, "HISS": 0.0, "r²SCAN": 0.0}, "Marcus's_barrier_eV": {"HSE06": 0.0, "DD-r²SCAN": 0.0, "HISS": 0.0}, "absorbed_light_that_frees_the_carrier_eV": {"HSE06": 1.77, "DD-r²SCAN": 2.35, "HISS": 2.55, "r²SCAN": 0.92}, "no_cross_section": "No usable electron–phonon coupling was obtained."}, "hole_capture": {"reaction": "Ga_In–v_In(-3) + h⁺ → Ga_In–v_In(-2)", "centre": "attractive", "energy_released_eV": {"HSE06": 1.71, "DD-r²SCAN": 2.29, "HISS": 2.25, "r²SCAN": 1.08}, "barrier_rests_on_an_extended_curve_in": "HSE06, DD-r²SCAN, HISS and r²SCAN", "barrier_on_the_curves_eV": {"r²SCAN": "0.3 to 0.4, by where the extension begins"}, "Marcus's_barrier_eV": {"HSE06": 0.12, "DD-r²SCAN": 0.26, "HISS": 0.17}, "emitted_light_eV": {"HSE06": 0.84, "DD-r²SCAN": 1.17, "HISS": 0.99, "r²SCAN": 0.75}, "its_width_at_0_K_eV": {"DD-r²SCAN": 0.44, "HISS": 0.49}, "doubts_on_the_cross_section": "A value over 8.5e-15 cm² passes what s-wave scattering allows at 300 K, so it only shows that the capture is very fast.", "direct_multiphonon_cross_section_at_300_K_cm²": {"HSE06": 1.1e-14, "DD-r²SCAN": 3.1e-17, "HISS": 1.7e-15}, "its_range_among_the_hybrids_in_decades": 2.6, "in_HSE06": {"coupling_eV_per_u½Å": 0.012, "coupling_taken_at": "Ga_In–v_In(-2)", "Sommerfeld_factor_at_300_K": 98.0, "coefficient_at_300_K_cm³_per_s": 5.8e-08, "cross_section_cm²": {"150 K": 7.5e-15, "450 K": 1.8e-14}, "its_activation_energy_near_300_K_eV": 0.03}}, "agreement_between_methods": {"the_level_lies": {"in the gap's upper half": "HSE06, DD-r²SCAN, HISS and r²SCAN"}, "the_lower_barrier_on_the_curves_is": {"the electron's": "HSE06, DD-r²SCAN and HISS"}, "the_electron's_capture_is": {"not inverted": "HSE06, DD-r²SCAN, HISS and r²SCAN"}, "the_hole's_capture_is": {"inverted": "HSE06, DD-r²SCAN, HISS and r²SCAN"}, "range_of_λ_among_the_hybrids_as_percent_of_its_mean": 24}, "atoms_in_HSE06": {"orbital_that_takes_the_carrier": "By Löwdin's projections at x = 0.5 and one k-point, which can make like atoms differ, it has 75% on O7 (mostly p), 6% on O13 (mostly p) and 5% on O12 (mostly p), and 2% on the half of the atoms that is furthest from the defect.", "bonds_and_near_distances_that_change_most_Å_from_-2_to_-3": ["O7–In1 2.305 → 2.119", "O7–O9 3.719 → 3.864", "O7–In2 2.222 → 2.081", "O7–In3 2.168 → 2.039", "O7–O11 3.029 → 3.140", "O7–O1 4.994 → 5.097", "In2–O14 2.182 → 2.274", "O13–In4 2.227 → 2.140", "O12–In5 2.204 → 2.132"], "shortest_distances_between_a_vacancy's_neighbours_Å": ["O–O 3.03 → 3.14 (2.83 in the perfect crystal)", "O–O 3.08 → 3.12 (2.83 in the perfect crystal)", "O–O 3.10 → 3.12 (2.83 in the perfect crystal)", "O–O 3.12 → 3.14 (2.83 in the perfect crystal)", "O–O 3.23 → 3.23 (2.83 in the perfect crystal)", "O–O 3.23 → 3.25 (2.83 in the perfect crystal)"], "columns": "atom | place at x = 0, in Å from the defect's middle | move to x = 1, in Å | moments at x = 0 and 1, in μB | Bader charges likewise", "nearest_atoms": ["Ga1 | -1.43 0.02 -1.28 | -0.01 -0.01 -0.01 | 0.00 0.00 | 1.99 1.99", "O1 | -0.16 1.08 -0.43 | -0.01 0.01 -0.01 | 0.00 0.00 | -1.31 -1.31", "O2 | -0.01 -0.95 -2.33 | 0.00 0.00 0.00 | 0.00 0.00 | -1.32 -1.33", "O3 | -2.18 1.27 -2.77 | -0.01 0.00 -0.01 | 0.00 0.00 | -1.32 -1.32", "O4 | -2.14 -1.28 0.18 | -0.01 -0.01 0.00 | 0.00 0.00 | -1.32 -1.32", "O5 | -2.66 -1.37 -2.43 | 0.00 0.01 0.01 | 0.00 0.00 | -1.32 -1.32", "O6 | -2.75 1.34 -0.10 | -0.01 0.00 0.00 | 0.00 0.00 | -1.32 -1.32", "O7 | 2.84 -1.14 2.89 | 0.08 -0.06 0.01 | 0.84 0.00 | -0.76 -1.29", "O8 | 3.00 1.44 0.14 | -0.01 0.01 -0.01 | 0.00 0.00 | -1.29 -1.29", "O9 | 0.28 1.55 2.74 | -0.03 0.03 0.01 | 0.00 0.00 | -1.29 -1.29", "O10 | 2.58 -1.60 -0.18 | 0.03 -0.03 -0.01 | 0.00 0.00 | -1.28 -1.29", "O11 | -0.14 -1.51 2.46 | -0.04 0.01 0.00 | 0.01 0.00 | -1.28 -1.29", "In1 | 3.95 -2.25 1.20 | -0.03 0.06 0.12 | 0.01 0.00 | 1.97 1.97", "In2 | 1.30 -2.62 3.51 | 0.10 0.11 -0.06 | 0.01 0.00 | 1.97 1.97", "In3 | 4.37 0.03 3.88 | -0.06 -0.07 -0.04 | 0.01 0.00 | 1.97 1.96", "O12 | 2.84 -3.74 2.27 | 0.00 -0.10 -0.04 | 0.04 0.00 | -1.30 -1.32", "O13 | 5.46 -1.46 2.63 | 0.17 0.03 0.00 | 0.05 0.00 | -1.30 -1.32", "O14 | 0.08 -4.24 2.69 | 0.01 0.03 0.01 | 0.00 0.00 | -1.32 -1.32", "In4 | 6.49 -0.02 1.28 | 0.02 0.01 0.01 | 0.00 0.00 | 1.97 1.97", "In5 | 1.43 -5.10 1.27 | -0.01 -0.01 0.01 | 0.00 0.00 | 1.97 1.97"]}, "curves_in_HSE06": {"columns": "x | Q in u½Å | the cell's energy in eV above its own minimum, of Ga_In–v_In(-2) | of Ga_In–v_In(-3). Brackets mark a point that the curve leaves out, as one charge's electrons are changing their state there or before it, and a dash one that wasn't obtained.", "points": ["-1.90 | -5.59 | 2.586 | (5.898)", "-1.37 | -4.03 | 1.388 | 4.360", "-0.88 | -2.59 | 0.591 | 2.992", "-0.42 | -1.24 | 0.137 | 1.815", "0.00 | 0.00 | 0.000 | 0.946", "0.25 | 0.73 | 0.049 | 0.548", "0.50 | 1.47 | 0.196 | 0.250", "0.75 | 2.20 | 0.431 | 0.064", "1.00 | 2.94 | (0.653) | 0.000", "1.37 | 4.03 | (0.822) | 0.153", "1.73 | 5.08 | – | 0.616", "2.08 | 6.12 | – | 1.418", "2.44 | 7.16 | – | 2.622"]}, "host_crystal": {"primitive_cell_Å": ["5.0785 5.0785 5.0785", "5.0785 -5.0785 -5.0785", "-5.0785 5.0785 -5.0785"], "supercell_matrix": [[-1, 1, 0], [-1, -1, -2], [-1, -2, -1]], "nearest_image_Å": 14.4, "means_over_directions_in_r²SCAN": {"optical_permittivity": 4.31, "static_permittivity": 10.5, "mean_longitudinal_optical_phonon_meV": 70}, "masses_of_one_band_and_valley_in_HSE06": {"electron": {"density_of_states": 0.22, "harmonic_mean": 0.22}, "hole": {"density_of_states": 5.0, "harmonic_mean": 4.4}}}, "notes_on_the_results": {"notes_with_values_in_HSE06_unless_they_name_another_method": ["This Ga_In–v_In(-2) lies 0.27 eV above the lowest that was found at that charge, which lies on site 2 of In's 2 kinds (6 O at a mean 2.19 Å in the crystal) and site 2 of In's 2 kinds (6 O at a mean 2.19 Å in the crystal). The level between the two charges' lowest states, which needs a change of site, is at 1.98 eV from the valence band's edge.", "Ga_In–v_In(-2) is never the lowest charge (a negative U), by at least 0.24 eV: -1 and -3 are equal at 2.22 eV from the valence band's edge, though their lowest states and its own aren't all on one kind of site.", "In HSE06 and r²SCAN the carrier changes its orbital on the defect between the minima. The curves keep to one orbital, so barriers beyond that change are less sure."]}, "run_times": ["HSE06 relaxation and search for lower electronic states in our DFT code, 4 runs (159 atoms): 22 to 49 s each on one H100.", "HSE06 in our DFT code: both charges' relaxations, the points of both curves, and the searches for lower electronic states (159 atoms): 259 s on one H100.", "HSE06 relaxation of the perfect supercell, and band edges in the primitive cell, in our DFT code (160 atoms): 18 s on one H200.", "HSE06 electron–phonon couplings with the band edges in our DFT code (159 atoms): 251 s on one H100.", "DD-r²SCAN in our DFT code: both charges' relaxations, the points of both curves, and the searches for lower electronic states (159 atoms): 354 s on one H100.", "DD-r²SCAN relaxation of the perfect supercell, and band edges in the primitive cell, in our DFT code (160 atoms): 17 s on one H100.", "HISS in our DFT code: both charges' relaxations, the points of both curves, and the searches for lower electronic states (159 atoms): 311 s on one H100.", "HISS relaxation of the perfect supercell, and band edges in the primitive cell, in our DFT code (160 atoms): 38 s on one H200.", "r²SCAN in our DFT code: both charges' relaxations, the points of both curves, and the searches for lower electronic states (159 atoms): 1,160 s on 32 vCPUs (AMD EPYC 9755).", "r²SCAN relaxation of the perfect supercell, and band edges in the primitive cell, in our DFT code (160 atoms): 28 s on 32 vCPUs (AMD EPYC)."]}